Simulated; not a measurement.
{"formula": "Mg2InNbO6", "space_group": "R3", "property": "orbital make-up of the electronic states", "method": {"name": "r²SCAN, with Löwdin's projections of the states", "program": "our DFT code", "known_error": "In our tests on 61 crystals, our DFT code and VASP agreed within 0.05 eV on a centre and 1 point on a share nine times in ten, but another choice of orbitals often changes a share by 10 to 60% of itself, and typically moves a centre by 0.1 eV, or by 0.3 for an early metal's d and 0.7 for a metal's p."}, "notes": ["Our DFT code projects the states on free atoms' orbitals, made orthogonal by Löwdin's method, and our own script averages over energy, so counts and shares are approximate.", "A shell's centre is the mean energy of the middle 80% of its filled states, over all its element's atoms, and its marks are the means around their 10% and 90% points. Its count includes its share of the bonds, so a formally empty shell has one too.", "What a shell has below the lowest energy that is counted, as in the 2s bands of N, O and F, is left out, so its count can be short.", "Energies are from the valence-band top, and states are counted down to −12 eV, or −17 for In 5s. A shell may have gaps between its marks, so its centre is a mean and needn't be a level. Weight in a distant band can pull a mark far out, and the centre too.", "The shares of the highest filled and the lowest empty state are means over any states that are degenerate with them. Those within 0.3 eV can differ, since a flatter band nearby can outweigh that state.", "The rest of the states lies in shells that aren't named, such as most elements' outer s, or in no orbital, as between the atoms. Most metals' empty p shells aren't projected on, so their neighbours' counts and shares take in part of that weight.", "These states are calculated without spin–orbit coupling, which would split In 5p.", "The remaining notes are on the crystal's structure and ground state.", "In a wide-gap oxide of Ti, V, Nb, Ta, Mo or W, the gap in r²SCAN is typically 0 to 15% below the measured edge of absorption, by our tests."], "structure": {"cell": {"a": 5.243, "c": 14.12}, "sites": [["Mg", "3a", 0, 0, 0], ["Mg", "3a", 0, 0, 0.4976], ["In", "3a", 0, 0, 0.7128], ["Nb", "3a", 0, 0, 0.207], ["O", "9b", 0.01, 0.7148, 0.1064], ["O", "9b", 0.0275, 0.3426, 0.2678]], "relaxed_in": "r²SCAN", "starting_structure": "a calculated one from the Alexandria database"}, "values": {"filled_shells": {"In 5s": {"electrons_per_atom": 0.6, "centre_eV": -4.87, "lower_mark_eV": -7.3, "upper_mark_eV": -2.4}, "In 5p": {"electrons_per_atom": 0.7, "centre_eV": -3.21, "lower_mark_eV": -4.5, "upper_mark_eV": -1.2}, "Nb 4d": {"electrons_per_atom": 2.5, "centre_eV": -3.52, "lower_mark_eV": -4.7, "upper_mark_eV": -1.7}, "O 2p": {"electrons_per_atom": 5.1, "centre_eV": -1.95, "lower_mark_eV": -4.2, "upper_mark_eV": -0.4}}, "shares_within_0.3_eV_of_the_valence_band_top_percent": {"O 2p": 96, "Nb 4d": 1, "the rest": 3}, "shares_within_0.3_eV_of_the_conduction_band_bottom_percent": {"Nb 4d": 63, "O 2p": 16, "In 5s": 13, "In 5p": 1, "the rest": 7}, "shares_of_the_highest_filled_state_percent": {"O 2p": 97, "the rest": 3}, "shares_of_the_lowest_empty_state_percent": {"Nb 4d": 62, "In 5s": 17, "O 2p": 13, "In 5p": 1, "the rest": 7}}, "ground_state": {"method": "r²SCAN", "program": "our DFT code", "energy_above_hull_meV_per_atom": 26, "magnetic_order": "none"}, "run_times": {"this_property": ["Our DFT code, r²SCAN single point with density of states (10 atoms, 6×6×6 k-mesh, 13×13×13 k-mesh for the density of states): 22 s on 16 vCPUs (AMD EPYC)."]}}